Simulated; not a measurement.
{"formula": "Ir3Te4Se2", "space_group": "C2/m", "property": "orbital make-up of the electronic states", "method": {"name": "r²SCAN, with Löwdin's projections of the states", "program": "our DFT code", "known_error": "In our tests on 61 crystals, our DFT code and VASP agreed within 0.05 eV on a centre and 1 point on a share nine times in ten, but another choice of orbitals often changes a share by 10 to 60% of itself, and typically moves a centre by 0.1 eV, or by 0.3 for an early metal's d and 0.7 for a metal's p."}, "notes": ["Our DFT code projects the states on free atoms' orbitals, made orthogonal by Löwdin's method, and our own script averages over energy, so counts and shares are approximate.", "A shell's centre is the mean energy of the middle 80% of its filled states, over all its element's atoms, and its marks are the means around their 10% and 90% points. Its count includes its share of the bonds, so a formally empty shell has one too.", "Energies are from the Fermi level, and states are counted down to −12 eV, or −17 for Te 5s, Te 5p and Se 4p. A shell may have gaps between its marks, so its centre is a mean and needn't be a level. Weight in a distant band can pull a mark far out, and the centre too.", "Densities of states are of both spins, and are converged to about 5%, except beside narrow peaks and in dips. Those at the Fermi level are averaged over about 0.1 eV, so beside a steep edge they take in its tail.", "The rest of the states lies in shells that aren't named, such as most elements' outer s, or in no orbital, as between the atoms. Most metals' empty p shells aren't projected on, so their neighbours' counts and shares take in part of that weight.", "These states are calculated without spin–orbit coupling, which would split Ir 5d, Se 4p and Te 5p."], "caution": "The crystal's structure or ground state is in some doubt; see the notes after the results.", "values": {"filled_shells": {"Ir 5d": {"electrons_per_atom": 7.9, "centre_eV": -3.3, "lower_mark_eV": -5.7, "upper_mark_eV": -1.4}, "Te 5s": {"electrons_per_atom": 1.8, "centre_eV": -12.33, "lower_mark_eV": -13.8, "upper_mark_eV": -7.9}, "Te 5p": {"electrons_per_atom": 4.0, "centre_eV": -4.26, "lower_mark_eV": -6.8, "upper_mark_eV": -1.2}, "Se 4p": {"electrons_per_atom": 4.3, "centre_eV": -3.92, "lower_mark_eV": -6.3, "upper_mark_eV": -1.1}}, "states_at_the_fermi_level_per_eV_per_atom": 0.2, "mean_states_per_eV_per_atom_in_ranges_from_the_fermi_level": {"−1.5 to 0 eV": 0.45, "−0.3 to 0 eV": 0.23, "0 to 0.3 eV": 0.17, "0 to 1.5 eV": 0.45}, "shares_at_the_fermi_level_percent": {"Te 5p": 40, "Ir 5d": 33, "Se 4p": 16, "Te 5s": 5, "the rest": 6}, "states_at_the_fermi_level_per_eV_per_atom_of_its_element": {"Ir 5d": 0.19, "Te 5s": 0.021, "Te 5p": 0.18, "Se 4p": 0.14}}, "structure": {"cell": {"a": 19.446, "b": 3.95, "c": 5.412, "beta": 90.26}, "sites": [["Ir", "2a", 0, 0, 0], ["Ir", "4i", 0.3365, 0, 0.4919], ["Te", "4i", 0.1263, 0, 0.7971], ["Te", "4i", 0.4547, 0, 0.7166], ["Se", "4i", 0.2183, 0, 0.2827]], "relaxed_in": "r²SCAN", "starting_structure": "a calculated one from the Open Quantum Materials Database"}, "ground_state": {"method": "r²SCAN", "program": "our DFT code", "energy_above_hull_meV_per_atom": 40, "magnetic_order": "none"}, "notes_on_the_results": {"notes": ["Within 1.5 eV of the Fermi level the density of states, per eV and atom and averaged over about 0.1 eV, is highest (0.91) at −0.75 eV. It stays above half of that from −0.97 to −0.63 eV. Within 1.5 eV of the Fermi level it is lowest (0.16) at +0.15 eV.", "The remaining notes are on the crystal's structure and ground state.", "The crystal lies 40 meV per atom above another structure of this formula, one from OQMD in space group C2/m too but with its atoms arranged differently."]}, "run_times": {"this_property": ["Our DFT code, r²SCAN single point with density of states (9 atoms, 567 k-points, 3,468-point k-mesh for the density of states): 56 s on 16 vCPUs (AMD EPYC)."]}}